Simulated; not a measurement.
{"formula": "Ta2PtSe6", "space_group": "C2/m", "property": "one free layer's structure and bands, and the energy to peel it off the crystal", "method": {"name": "r²SCAN+rVV10", "program": "dft", "known_error": "Layers with moments or a Hubbard U are all but untested against measurement, and in our tests of r²SCAN+rVV10 on others its exfoliation energies lay within the wide scatter of measurements for three crystals and 35% under the one measurement for a fourth, and of gapless layers only graphene has been compared, whose work function it put 0.3 eV too low."}, "notes": ["The layer's values leave out spin–orbit coupling.", "The free layer keeps the order of spins that it has within the crystal, and no other was tried.", "r²SCAN can give a metal moments that the real one lacks, so the layer's may be false, and so may the bands that it has with them.", "The crystal's spins or orbitals distort it. The bulk structure given here averages that out, but the layer keeps it, and its strain and contacts are counted from the distorted crystal.", "The shortest contact between the crystal's layers is Se–Se.", "The layer was relaxed with about 14 Å of vacuum between its images, keeping its symmetry, and wasn't tested for distortions or unstable vibrations. Its cell is converged to about 0.3% by its stress, with any steps made between relaxations in fixed cells.", "The space group and the ground state are the bulk crystal's, as are the sizes of the errors in the later notes, though their warnings about the method hold for the layer too."], "caution": "Some of these results are doubtful; see the notes after them.", "values": {"exfoliation_energy_meV_per_Å2": 23.6, "exfoliation_energy_meV_per_atom": 87, "layer_band_gap_eV": 0.0, "layer_states_at_fermi_level_per_eV_per_atom": 0.28, "layer_band_overlap_eV": 0.66, "layer_work_function_eV": 5.29, "layer_magnetic_order": "antiferromagnetic", "layer_thickness_between_outermost_nuclei_Å": 3.48, "layer_strain_when_freed_percent": {"least": -0.3, "greatest": 0.1}, "layer_spacing_in_the_crystal_Å": 6.05, "shortest_contact_between_layers_Å": 3.48}, "structure": {"free_layer": {"layer_group_in_its_standard_setting": "p-1", "cell": {"a": 7.134, "b": 9.5, "gamma": 100.76}, "columns": ["element", "x", "y", "height_Å", "moment_within_its_sphere_μB"], "atoms": [["Pt", 0.0, 0.0, 0.0, 0.0], ["Pt", 0.5, 0.0, 0.0, 0.0], ["Ta", 0.1675, 0.6435, -0.045, 0.21], ["Ta", 0.6675, 0.6435, -0.045, -0.21], ["Ta", 0.3325, 0.3565, 0.045, 0.21], ["Ta", 0.8325, 0.3565, 0.045, -0.21], ["Se", 0.3923, 0.5557, -1.741, 0.01], ["Se", 0.8923, 0.5557, -1.741, -0.01], ["Se", 0.0533, 0.2233, -1.406, 0.0], ["Se", 0.5533, 0.2233, -1.406, 0.0], ["Se", 0.222, 0.8866, -1.404, -0.01], ["Se", 0.722, 0.8866, -1.404, 0.01], ["Se", 0.278, 0.1134, 1.404, -0.01], ["Se", 0.778, 0.1134, 1.404, 0.01], ["Se", 0.4467, 0.7767, 1.406, 0.0], ["Se", 0.9467, 0.7767, 1.406, 0.0], ["Se", 0.1077, 0.4443, 1.741, 0.01], ["Se", 0.6077, 0.4443, 1.741, -0.01]], "relaxed_in": "r²SCAN+rVV10"}, "bulk_crystal": {"cell": {"a": 13.836, "b": 3.563, "c": 8.514, "beta": 106.16}, "sites": [["Pt", "2a", 0, 0, 0], ["Ta", "4i", 0.3238, 0, 0.6402], ["Se", "4i", 0.1308, 0, 0.5491], ["Se", "4i", 0.1863, 0, 0.1403], ["Se", "4i", 0.4826, 0, 0.1968]], "relaxed_in": "r²SCAN+rVV10", "starting_structure": "a calculated one from the Alexandria database"}}, "ground_state": {"method": "r²SCAN+rVV10", "program": "dft", "energy_above_hull_meV_per_atom": 66, "magnetic_order": "antiferromagnetic"}, "notes_on_the_results": {"notes": ["The layer's bands overlap only slightly, and the method makes gaps too narrow, so the real layer may have one.", "The cell given is the layer's magnetic one, with 2 times the area of its chemical cell.", "The remaining notes are on the crystal's structure and ground state.", "The crystal lies 66 meV per atom above another structure of this formula, one built by analogy with a form of Ta₂PdSe₆, in space group C2/m too but with its atoms arranged differently.", "Only some starts reach its moments, and DFT often gives such a metal moments that the real one lacks, so this one's may not be real.", "In its magnetic order, a distortion strains the crystal by up to 0.3% and shifts atoms by up to 0.03 Å, which is averaged out in the structure that is given."]}, "run_times": {"this_property": ["r²SCAN+rVV10 single point, 11 runs (18 atoms, spin-polarised): from 41 s (48 k-points, cell with vacuum) to 5.1 min (528 k-points) on 16 vCPUs, summing to 30 min.", "r²SCAN+rVV10 relaxation in a fixed cell, 5 runs (18 atoms, 48 k-points, spin-polarised, cell with vacuum): from 55 s (4 steps) to 2.3 min (6 steps) on 16 vCPUs, summing to 7.2 min.", "r²SCAN+rVV10 single point with band energies, 3 runs (18 atoms, 48 k-points, spin-polarised, cell with vacuum): from 60 s (bands at 30 k-points) to 2.1 min (bands at 127 k-points) on 16 vCPUs (AMD EPYC), summing to 4.4 min.", "Together these used 11 vCPU-hours."]}}